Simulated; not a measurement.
{"series": "insertion in a surface bond, as the site's atoms change (reaction: SnCl₂(g) + H* → SnHCl₂*; crystal: Si; face: (001)-2×1; cover of the other sites: H)", "what_changes": "the site's atoms", "about": "These values are gathered from the members' own records, and the series may have further members that aren't given here. A pair of members is compared in the methods that have both. The methods disagree on it if two put it in opposite orders, each by more than any stated margin, and it's otherwise too close to tell if one is within that margin. Signs are counted likewise. A percentage is null where the mean size is within the margin. Agreement between methods doesn't show that they're right.", "quantities": [{"quantity": "the barrier from the lowest earlier minimum on the surface to the saddle, in eV", "methods_and_checks": ["Plane-wave PAW DFT on slabs in VASP 6.6.1, with no zero-point terms. A learned potential proposed the structures, r²SCAN+rVV10 converged them, and any other method is a single point on those. This sort of step hasn't been checked against measurements. Where 17 of our saddles' energies from the gas were set against experiments, mostly for small molecules on silicon and metals, r²SCAN+rVV10 was off by 0.38 eV on average (70% of their mean size), and too low in 16. On the same structures the error was 0.30 eV (55%) in rev-vdW-DF2, 0.28 eV (51%) in RPBE. These checks, and any counts of repeated searches, are from calculations in our DFT code, another code. On our DFT code's structures for 81 cases, VASP's barriers and energies differed from that code's by a mean 0.016 eV in r²SCAN+rVV10 (1.4% of their mean size), by 0.009 eV or less in HSE06-D3(BJ) and RPBE (under 1%), and by 0.031 eV in rev-vdW-DF2 (3%). In the 38 quickest of 64 cases that were repeated whole, r²SCAN+rVV10's values differed by a median 0.013 eV (1%). But three of those searches ended with another path or site, and had values up to fourfold, or 1.5 eV, apart. RPBE has no dispersion term, so can put a state that dispersion binds, as it does a large adsorbed molecule, far too high. The methods' agreement is therefore also counted without it. A value “on a cluster” is a hybrid's on the slab, corrected to the named method on a cluster that is cut from it, and so isn't independent of that hybrid's."], "members": [{"member": "at a surface Ge atom next to Ge", "r²SCAN+rVV10": 1.39, "CCSD(T) on a cluster": 1.52, "HSE06-D3(BJ)": 1.43, "rev-vdW-DF2": 1.36, "RPBE": 1.24, "ωB97M-V on a cluster": 1.54}, {"member": "at a surface Ge atom next to Si", "r²SCAN+rVV10": 1.44, "CCSD(T) on a cluster": 1.55, "HSE06-D3(BJ)": 1.47, "rev-vdW-DF2": 1.41, "RPBE": 1.31, "ωB97M-V on a cluster": 1.57}, {"member": "at a surface Si atom", "r²SCAN+rVV10": 1.49, "CCSD(T) on a cluster": 1.6, "HSE06-D3(BJ)": 1.51, "rev-vdW-DF2": 1.49, "RPBE": 1.38, "ωB97M-V on a cluster": 1.64}], "agreement": {"margin": 0.03, "all methods but CCSD(T) on a cluster and RPBE and ωB97M-V on a cluster": {"on_each_member's_sign": {"agree": 3, "disagree": 0}, "on_each_pair's_order": {"agree": 3, "disagree": 0}}, "all methods": {"on_each_member's_sign": {"agree": 3, "disagree": 0}, "on_each_pair's_order": {"agree": 2, "disagree": 0, "too_close_to_tell": 1}}, "HSE06-D3(BJ) against r²SCAN+rVV10": {"on_each_member's_sign": {"agree": 3, "disagree": 0}, "on_each_pair's_order": {"agree": 3, "disagree": 0}, "mean_difference": 0.03, "mean_absolute_difference_as_percent_of_the_mean_size": 2.1, "mean_absolute_difference_in_changes_between_members_as_percent_of_their_mean_size": 20.0}, "rev-vdW-DF2 against r²SCAN+rVV10": {"on_each_member's_sign": {"agree": 3, "disagree": 0}, "on_each_pair's_order": {"agree": 3, "disagree": 0}, "mean_difference": -0.02, "mean_absolute_difference_as_percent_of_the_mean_size": 1.4, "mean_absolute_difference_in_changes_between_members_as_percent_of_their_mean_size": 30.0}, "CCSD(T) on a cluster against r²SCAN+rVV10": {"on_each_member's_sign": {"agree": 3, "disagree": 0}, "on_each_pair's_order": {"agree": 2, "disagree": 0, "too_close_to_tell": 1}, "mean_difference": 0.117, "mean_absolute_difference_as_percent_of_the_mean_size": 8.1, "mean_absolute_difference_in_changes_between_members_as_percent_of_their_mean_size": 20.0}, "RPBE against r²SCAN+rVV10": {"on_each_member's_sign": {"agree": 3, "disagree": 0}, "on_each_pair's_order": {"agree": 3, "disagree": 0}, "mean_difference": -0.13, "mean_absolute_difference_as_percent_of_the_mean_size": 9.0, "mean_absolute_difference_in_changes_between_members_as_percent_of_their_mean_size": 40.0}, "ωB97M-V on a cluster against r²SCAN+rVV10": {"on_each_member's_sign": {"agree": 3, "disagree": 0}, "on_each_pair's_order": {"agree": 2, "disagree": 0, "too_close_to_tell": 1}, "mean_difference": 0.143, "mean_absolute_difference_as_percent_of_the_mean_size": 10.0, "mean_absolute_difference_in_changes_between_members_as_percent_of_their_mean_size": 20.0}}}, {"quantity": "the largest rise on the whole way from the reactants to the products, any desorption included, in eV", "methods_and_checks": ["Plane-wave PAW DFT on slabs in VASP 6.6.1, with no zero-point terms. A learned potential proposed the structures, r²SCAN+rVV10 converged them, and any other method is a single point on those. This sort of step hasn't been checked against measurements. Where 17 of our saddles' energies from the gas were set against experiments, mostly for small molecules on silicon and metals, r²SCAN+rVV10 was off by 0.38 eV on average (70% of their mean size), and too low in 16. On the same structures the error was 0.30 eV (55%) in rev-vdW-DF2, 0.28 eV (51%) in RPBE. These checks, and any counts of repeated searches, are from calculations in our DFT code, another code. On our DFT code's structures for 81 cases, VASP's barriers and energies differed from that code's by a mean 0.016 eV in r²SCAN+rVV10 (1.4% of their mean size), by 0.009 eV or less in HSE06-D3(BJ) and RPBE (under 1%), and by 0.031 eV in rev-vdW-DF2 (3%). In the 38 quickest of 64 cases that were repeated whole, r²SCAN+rVV10's values differed by a median 0.013 eV (1%). But three of those searches ended with another path or site, and had values up to fourfold, or 1.5 eV, apart. RPBE has no dispersion term, so can put a state that dispersion binds, as it does a large adsorbed molecule, far too high. The methods' agreement is therefore also counted without it. A value “on a cluster” is a hybrid's on the slab, corrected to the named method on a cluster that is cut from it, and so isn't independent of that hybrid's."], "members": [{"member": "at a surface Ge atom next to Ge", "r²SCAN+rVV10": 1.39, "CCSD(T) on a cluster": 1.52, "HSE06-D3(BJ)": 1.43, "rev-vdW-DF2": 1.36, "RPBE": 1.54, "ωB97M-V on a cluster": 1.54}, {"member": "at a surface Ge atom next to Si", "r²SCAN+rVV10": 1.44, "CCSD(T) on a cluster": 1.55, "HSE06-D3(BJ)": 1.47, "rev-vdW-DF2": 1.41, "RPBE": 1.58, "ωB97M-V on a cluster": 1.57}, {"member": "at a surface Si atom", "r²SCAN+rVV10": 1.49, "CCSD(T) on a cluster": 1.6, "HSE06-D3(BJ)": 1.51, "rev-vdW-DF2": 1.49, "RPBE": 1.7, "ωB97M-V on a cluster": 1.64}], "agreement": {"margin": 0.03, "all methods but CCSD(T) on a cluster and RPBE and ωB97M-V on a cluster": {"on_each_member's_sign": {"agree": 3, "disagree": 0}, "on_each_pair's_order": {"agree": 3, "disagree": 0}}, "all methods": {"on_each_member's_sign": {"agree": 3, "disagree": 0}, "on_each_pair's_order": {"agree": 2, "disagree": 0, "too_close_to_tell": 1}}, "HSE06-D3(BJ) against r²SCAN+rVV10": {"on_each_member's_sign": {"agree": 3, "disagree": 0}, "on_each_pair's_order": {"agree": 3, "disagree": 0}, "mean_difference": 0.03, "mean_absolute_difference_as_percent_of_the_mean_size": 2.1, "mean_absolute_difference_in_changes_between_members_as_percent_of_their_mean_size": 20.0}, "rev-vdW-DF2 against r²SCAN+rVV10": {"on_each_member's_sign": {"agree": 3, "disagree": 0}, "on_each_pair's_order": {"agree": 3, "disagree": 0}, "mean_difference": -0.02, "mean_absolute_difference_as_percent_of_the_mean_size": 1.4, "mean_absolute_difference_in_changes_between_members_as_percent_of_their_mean_size": 30.0}, "CCSD(T) on a cluster against r²SCAN+rVV10": {"on_each_member's_sign": {"agree": 3, "disagree": 0}, "on_each_pair's_order": {"agree": 2, "disagree": 0, "too_close_to_tell": 1}, "mean_difference": 0.117, "mean_absolute_difference_as_percent_of_the_mean_size": 8.1, "mean_absolute_difference_in_changes_between_members_as_percent_of_their_mean_size": 20.0}, "RPBE against r²SCAN+rVV10": {"on_each_member's_sign": {"agree": 3, "disagree": 0}, "on_each_pair's_order": {"agree": 3, "disagree": 0}, "mean_difference": 0.167, "mean_absolute_difference_as_percent_of_the_mean_size": 11.6, "mean_absolute_difference_in_changes_between_members_as_percent_of_their_mean_size": 70.0}, "ωB97M-V on a cluster against r²SCAN+rVV10": {"on_each_member's_sign": {"agree": 3, "disagree": 0}, "on_each_pair's_order": {"agree": 2, "disagree": 0, "too_close_to_tell": 1}, "mean_difference": 0.143, "mean_absolute_difference_as_percent_of_the_mean_size": 10.0, "mean_absolute_difference_in_changes_between_members_as_percent_of_their_mean_size": 20.0}}}, {"quantity": "the saddle's energy from the gas, in eV", "methods_and_checks": ["Plane-wave PAW DFT on slabs in VASP 6.6.1, with no zero-point terms. A learned potential proposed the structures, r²SCAN+rVV10 converged them, and any other method is a single point on those. This sort of step hasn't been checked against measurements. Where 17 of our saddles' energies from the gas were set against experiments, mostly for small molecules on silicon and metals, r²SCAN+rVV10 was off by 0.38 eV on average (70% of their mean size), and too low in 16. On the same structures the error was 0.30 eV (55%) in rev-vdW-DF2, 0.28 eV (51%) in RPBE. These checks, and any counts of repeated searches, are from calculations in our DFT code, another code. On our DFT code's structures for 81 cases, VASP's barriers and energies differed from that code's by a mean 0.016 eV in r²SCAN+rVV10 (1.4% of their mean size), by 0.009 eV or less in HSE06-D3(BJ) and RPBE (under 1%), and by 0.031 eV in rev-vdW-DF2 (3%). In the 38 quickest of 64 cases that were repeated whole, r²SCAN+rVV10's values differed by a median 0.013 eV (1%). But three of those searches ended with another path or site, and had values up to fourfold, or 1.5 eV, apart. RPBE has no dispersion term, so can put a state that dispersion binds, as it does a large adsorbed molecule, far too high. The methods' agreement is therefore also counted without it. A value “on a cluster” is a hybrid's on the slab, corrected to the named method on a cluster that is cut from it, and so isn't independent of that hybrid's."], "members": [{"member": "at a surface Ge atom next to Ge", "r²SCAN+rVV10": 0.72, "CCSD(T) on a cluster": 0.83, "HSE06-D3(BJ)": 0.61, "rev-vdW-DF2": 0.74, "RPBE": 1.54, "ωB97M-V on a cluster": 0.84}, {"member": "at a surface Ge atom next to Si", "r²SCAN+rVV10": 0.76, "CCSD(T) on a cluster": 0.85, "HSE06-D3(BJ)": 0.64, "rev-vdW-DF2": 0.77, "RPBE": 1.58, "ωB97M-V on a cluster": 0.86}, {"member": "at a surface Si atom", "r²SCAN+rVV10": 0.86, "CCSD(T) on a cluster": 0.92, "HSE06-D3(BJ)": 0.72, "rev-vdW-DF2": 0.89, "RPBE": 1.7, "ωB97M-V on a cluster": 0.94}], "agreement": {"margin": 0.03, "all methods but CCSD(T) on a cluster and RPBE and ωB97M-V on a cluster": {"on_each_member's_sign": {"agree": 3, "disagree": 0}, "on_each_pair's_order": {"agree": 2, "disagree": 0, "too_close_to_tell": 1}}, "all methods": {"on_each_member's_sign": {"agree": 3, "disagree": 0}, "on_each_pair's_order": {"agree": 2, "disagree": 0, "too_close_to_tell": 1}}, "HSE06-D3(BJ) against r²SCAN+rVV10": {"on_each_member's_sign": {"agree": 3, "disagree": 0}, "on_each_pair's_order": {"agree": 2, "disagree": 0, "too_close_to_tell": 1}, "mean_difference": -0.123, "mean_absolute_difference_as_percent_of_the_mean_size": 15.8, "mean_absolute_difference_in_changes_between_members_as_percent_of_their_mean_size": 21.4}, "rev-vdW-DF2 against r²SCAN+rVV10": {"on_each_member's_sign": {"agree": 3, "disagree": 0}, "on_each_pair's_order": {"agree": 2, "disagree": 0, "too_close_to_tell": 1}, "mean_difference": 0.02, "mean_absolute_difference_as_percent_of_the_mean_size": 2.6, "mean_absolute_difference_in_changes_between_members_as_percent_of_their_mean_size": 14.3}, "CCSD(T) on a cluster against r²SCAN+rVV10": {"on_each_member's_sign": {"agree": 3, "disagree": 0}, "on_each_pair's_order": {"agree": 2, "disagree": 0, "too_close_to_tell": 1}, "mean_difference": 0.0867, "mean_absolute_difference_as_percent_of_the_mean_size": 11.1, "mean_absolute_difference_in_changes_between_members_as_percent_of_their_mean_size": 35.7}, "RPBE against r²SCAN+rVV10": {"on_each_member's_sign": {"agree": 3, "disagree": 0}, "on_each_pair's_order": {"agree": 3, "disagree": 0}, "mean_difference": 0.827, "mean_absolute_difference_as_percent_of_the_mean_size": 106.0, "mean_absolute_difference_in_changes_between_members_as_percent_of_their_mean_size": 14.3}, "ωB97M-V on a cluster against r²SCAN+rVV10": {"on_each_member's_sign": {"agree": 3, "disagree": 0}, "on_each_pair's_order": {"agree": 2, "disagree": 0, "too_close_to_tell": 1}, "mean_difference": 0.1, "mean_absolute_difference_as_percent_of_the_mean_size": 12.8, "mean_absolute_difference_in_changes_between_members_as_percent_of_their_mean_size": 28.6}}}, {"quantity": "the adsorption energy, in eV", "methods_and_checks": ["Plane-wave PAW DFT on slabs in VASP 6.6.1, with no zero-point terms. A learned potential proposed the structures, r²SCAN+rVV10 converged them, and any other method is a single point on those. This sort of step hasn't been checked against measurements. Where 17 of our saddles' energies from the gas were set against experiments, mostly for small molecules on silicon and metals, r²SCAN+rVV10 was off by 0.38 eV on average (70% of their mean size), and too low in 16. On the same structures the error was 0.30 eV (55%) in rev-vdW-DF2, 0.28 eV (51%) in RPBE. These checks, and any counts of repeated searches, are from calculations in our DFT code, another code. On our DFT code's structures for 81 cases, VASP's barriers and energies differed from that code's by a mean 0.016 eV in r²SCAN+rVV10 (1.4% of their mean size), by 0.009 eV or less in HSE06-D3(BJ) and RPBE (under 1%), and by 0.031 eV in rev-vdW-DF2 (3%). In the 38 quickest of 64 cases that were repeated whole, r²SCAN+rVV10's values differed by a median 0.013 eV (1%). But three of those searches ended with another path or site, and had values up to fourfold, or 1.5 eV, apart. RPBE has no dispersion term, so can put a state that dispersion binds, as it does a large adsorbed molecule, far too high. The methods' agreement is therefore also counted without it. A value “on a cluster” is a hybrid's on the slab, corrected to the named method on a cluster that is cut from it, and so isn't independent of that hybrid's."], "members": [{"member": "at a surface Ge atom next to Ge", "r²SCAN+rVV10": -0.67, "CCSD(T) on a cluster": -0.69, "HSE06-D3(BJ)": -0.82, "rev-vdW-DF2": -0.63, "RPBE": 0.3, "ωB97M-V on a cluster": -0.7}, {"member": "at a surface Ge atom next to Si", "r²SCAN+rVV10": -0.68, "CCSD(T) on a cluster": -0.7, "HSE06-D3(BJ)": -0.83, "rev-vdW-DF2": -0.64, "RPBE": 0.27, "ωB97M-V on a cluster": -0.71}, {"member": "at a surface Si atom", "r²SCAN+rVV10": -0.63, "CCSD(T) on a cluster": -0.68, "HSE06-D3(BJ)": -0.79, "rev-vdW-DF2": -0.6, "RPBE": 0.32, "ωB97M-V on a cluster": -0.69}], "agreement": {"margin": 0.03, "all methods but CCSD(T) on a cluster and RPBE and ωB97M-V on a cluster": {"on_each_member's_sign": {"agree": 3, "disagree": 0}, "on_each_pair's_order": {"agree": 1, "disagree": 0, "too_close_to_tell": 2}}, "all methods": {"on_each_member's_sign": {"agree": 0, "disagree": 3}, "on_each_pair's_order": {"agree": 0, "disagree": 0, "too_close_to_tell": 3}}, "HSE06-D3(BJ) against r²SCAN+rVV10": {"on_each_member's_sign": {"agree": 3, "disagree": 0}, "on_each_pair's_order": {"agree": 1, "disagree": 0, "too_close_to_tell": 2}, "mean_difference": -0.153, "mean_absolute_difference_as_percent_of_the_mean_size": 23.2, "mean_absolute_difference_in_changes_between_members_as_percent_of_their_mean_size": 20.0}, "rev-vdW-DF2 against r²SCAN+rVV10": {"on_each_member's_sign": {"agree": 3, "disagree": 0}, "on_each_pair's_order": {"agree": 1, "disagree": 0, "too_close_to_tell": 2}, "mean_difference": 0.0367, "mean_absolute_difference_as_percent_of_the_mean_size": 5.6, "mean_absolute_difference_in_changes_between_members_as_percent_of_their_mean_size": 20.0}, "CCSD(T) on a cluster against r²SCAN+rVV10": {"on_each_member's_sign": {"agree": 3, "disagree": 0}, "on_each_pair's_order": {"agree": 0, "disagree": 0, "too_close_to_tell": 3}, "mean_difference": -0.03, "mean_absolute_difference_as_percent_of_the_mean_size": 4.5, "mean_absolute_difference_in_changes_between_members_as_percent_of_their_mean_size": 60.0}, "RPBE against r²SCAN+rVV10": {"on_each_member's_sign": {"agree": 0, "disagree": 3}, "on_each_pair's_order": {"agree": 1, "disagree": 0, "too_close_to_tell": 2}, "mean_difference": 0.957, "mean_absolute_difference_as_percent_of_the_mean_size": 144.9, "mean_absolute_difference_in_changes_between_members_as_percent_of_their_mean_size": 40.0}, "ωB97M-V on a cluster against r²SCAN+rVV10": {"on_each_member's_sign": {"agree": 3, "disagree": 0}, "on_each_pair's_order": {"agree": 0, "disagree": 0, "too_close_to_tell": 3}, "mean_difference": -0.04, "mean_absolute_difference_as_percent_of_the_mean_size": 6.1, "mean_absolute_difference_in_changes_between_members_as_percent_of_their_mean_size": 60.0}}}, {"quantity": "the reaction energy, in eV", "methods_and_checks": ["Plane-wave PAW DFT on slabs in VASP 6.6.1, with no zero-point terms. A learned potential proposed the structures, r²SCAN+rVV10 converged them, and any other method is a single point on those. This sort of step hasn't been checked against measurements. Where 17 of our saddles' energies from the gas were set against experiments, mostly for small molecules on silicon and metals, r²SCAN+rVV10 was off by 0.38 eV on average (70% of their mean size), and too low in 16. On the same structures the error was 0.30 eV (55%) in rev-vdW-DF2, 0.28 eV (51%) in RPBE. These checks, and any counts of repeated searches, are from calculations in our DFT code, another code. On our DFT code's structures for 81 cases, VASP's barriers and energies differed from that code's by a mean 0.016 eV in r²SCAN+rVV10 (1.4% of their mean size), by 0.009 eV or less in HSE06-D3(BJ) and RPBE (under 1%), and by 0.031 eV in rev-vdW-DF2 (3%). In the 38 quickest of 64 cases that were repeated whole, r²SCAN+rVV10's values differed by a median 0.013 eV (1%). But three of those searches ended with another path or site, and had values up to fourfold, or 1.5 eV, apart. RPBE has no dispersion term, so can put a state that dispersion binds, as it does a large adsorbed molecule, far too high. The methods' agreement is therefore also counted without it. A value “on a cluster” is a hybrid's on the slab, corrected to the named method on a cluster that is cut from it, and so isn't independent of that hybrid's."], "members": [{"member": "at a surface Ge atom next to Ge", "r²SCAN+rVV10": -0.67, "CCSD(T) on a cluster": -0.7, "HSE06-D3(BJ)": -0.84, "rev-vdW-DF2": -0.45, "RPBE": 0.1, "ωB97M-V on a cluster": -0.71}, {"member": "at a surface Ge atom next to Si", "r²SCAN+rVV10": -0.7, "CCSD(T) on a cluster": -0.75, "HSE06-D3(BJ)": -0.88, "rev-vdW-DF2": -0.49, "RPBE": 0.15, "ωB97M-V on a cluster": -0.76}, {"member": "at a surface Si atom", "note": "In RPBE another of its products lies lower.", "r²SCAN+rVV10": -0.6, "HSE06-D3(BJ)": -0.81, "rev-vdW-DF2": -0.4, "RPBE": 0.43}], "agreement": {"margin": 0.03, "all methods but CCSD(T) on a cluster and RPBE and ωB97M-V on a cluster": {"on_each_member's_sign": {"agree": 3, "disagree": 0}, "on_each_pair's_order": {"agree": 1, "disagree": 0, "too_close_to_tell": 2}}, "all methods": {"on_each_member's_sign": {"agree": 0, "disagree": 3}, "on_each_pair's_order": {"agree": 1, "disagree": 1, "too_close_to_tell": 1}}, "HSE06-D3(BJ) against r²SCAN+rVV10": {"on_each_member's_sign": {"agree": 3, "disagree": 0}, "on_each_pair's_order": {"agree": 1, "disagree": 0, "too_close_to_tell": 2}, "mean_difference": -0.187, "mean_absolute_difference_as_percent_of_the_mean_size": 28.4, "mean_absolute_difference_in_changes_between_members_as_percent_of_their_mean_size": 40.0}, "rev-vdW-DF2 against r²SCAN+rVV10": {"on_each_member's_sign": {"agree": 3, "disagree": 0}, "on_each_pair's_order": {"agree": 2, "disagree": 0, "too_close_to_tell": 1}, "mean_difference": 0.21, "mean_absolute_difference_as_percent_of_the_mean_size": 32.0, "mean_absolute_difference_in_changes_between_members_as_percent_of_their_mean_size": 20.0}, "RPBE against r²SCAN+rVV10": {"on_each_member's_sign": {"agree": 0, "disagree": 3}, "on_each_pair's_order": {"agree": 2, "disagree": 0, "too_close_to_tell": 1}, "mean_difference": 0.883, "mean_absolute_difference_as_percent_of_the_mean_size": 134.5, "mean_absolute_difference_in_changes_between_members_as_percent_of_their_mean_size": 260.0}, "CCSD(T) on a cluster against r²SCAN+rVV10": {"on_each_member's_sign": {"agree": 2, "disagree": 0}, "on_each_pair's_order": {"agree": 0, "disagree": 0, "too_close_to_tell": 1}, "mean_difference": -0.04, "mean_absolute_difference_as_percent_of_the_mean_size": 5.8, "mean_absolute_difference_in_changes_between_members_as_percent_of_their_mean_size": null}, "ωB97M-V on a cluster against r²SCAN+rVV10": {"on_each_member's_sign": {"agree": 2, "disagree": 0}, "on_each_pair's_order": {"agree": 0, "disagree": 0, "too_close_to_tell": 1}, "mean_difference": -0.05, "mean_absolute_difference_as_percent_of_the_mean_size": 7.3, "mean_absolute_difference_in_changes_between_members_as_percent_of_their_mean_size": null}}}]}